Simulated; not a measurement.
{"formula": "Zr5FeBi3", "space_group": "P-62m", "property": "orbital make-up of the electronic states", "method": {"name": "r²SCAN, with Löwdin's projections of the states", "program": "our DFT code", "known_error": "In our tests on 61 crystals, our DFT code and VASP agreed within 0.05 eV on a centre and 1 point on a share nine times in ten, but another choice of orbitals often changes a share by 10 to 60% of itself, and typically moves a centre by 0.1 eV, or by 0.3 for an early metal's d and 0.7 for a metal's p."}, "notes": ["Our DFT code projects the states on free atoms' orbitals, made orthogonal by Löwdin's method, and our own script averages over energy, so counts and shares are approximate.", "A shell's centre is the mean energy of the middle 80% of its filled states, over all its element's atoms, and its marks are the means around their 10% and 90% points. Its count includes its share of the bonds, so a formally empty shell has one too.", "Energies are from the Fermi level, and states are counted down to −12 eV, or −17 for Zr 4d, Bi 6s and Bi 6p. A shell may have gaps between its marks, so its centre is a mean and needn't be a level. Weight in a distant band can pull a mark far out, and the centre too.", "Densities of states are of both spins, and are converged to about 5%, except beside narrow peaks and in dips. Those at the Fermi level are averaged over about 0.1 eV, so beside a steep edge they take in its tail.", "The rest of the states lies in shells that aren't named, such as most elements' outer s, or in no orbital, as between the atoms. Most metals' empty p shells aren't projected on, so their neighbours' counts and shares take in part of that weight.", "These states are calculated without spin–orbit coupling, which would split Bi 6p.", "The remaining notes are on the crystal's structure and ground state.", "r²SCAN puts the magnetic metals Cr, Fe and Co too low in energy beside many of their compounds, so one that has been made can seem unstable, most of all where that element is among its competing phases.", "r²SCAN can give a metal moments that are too large, or that the real one lacks, and can choose the wrong order."], "structure": {"cell": {"a": 8.827, "c": 5.878}, "sites": [["Zr", "3f", 0.2423, 0, 0], ["Zr", "3g", 0.7287, 0, 0.5], ["Zr", "4h", "1/3", "2/3", 0.2527], ["Fe", "2e", 0, 0, 0.2748], ["Bi", "3f", 0.6053, 0, 0], ["Bi", "3g", 0.3776, 0, 0.5]], "relaxed_in": "r²SCAN", "starting_structure": "a guess, made by putting other elements into another crystal's structure, and relaxing or resizing it with learned potentials"}, "values": {"filled_shells": {"Zr 4d": {"electrons_per_atom": 3.3, "centre_eV": -1.9, "lower_mark_eV": -5.1, "upper_mark_eV": -0.4}, "Fe 3d": {"electrons_per_atom": 6.7, "centre_eV": -2.28, "lower_mark_eV": -3.6, "upper_mark_eV": -0.9}, "Bi 6s": {"electrons_per_atom": 1.6, "centre_eV": -11.83, "lower_mark_eV": -12.5, "upper_mark_eV": -9.7}, "Bi 6p": {"electrons_per_atom": 3.5, "centre_eV": -3.64, "lower_mark_eV": -5.3, "upper_mark_eV": -1.9}}, "states_at_the_fermi_level_per_eV_per_atom": 0.52, "mean_states_per_eV_per_atom_in_ranges_from_the_fermi_level": {"−1.5 to 0 eV": 0.84, "−0.3 to 0 eV": 0.66, "0 to 0.3 eV": 0.5, "0 to 1.5 eV": 0.66}, "shares_at_the_fermi_level_percent": {"Zr 4d": 79, "Fe 3d": 6, "Bi 6p": 5, "Bi 6s": 1, "the rest": 10}, "states_at_the_fermi_level_per_eV_per_atom_of_its_element": {"Zr 4d": 0.73, "Fe 3d": 0.28, "Bi 6s": 0.011, "Bi 6p": 0.077}}, "ground_state": {"method": "r²SCAN", "program": "our DFT code", "energy_above_hull_meV_per_atom": 3, "magnetic_order": "antiferromagnetic"}, "notes_on_the_results": {"notes": ["Within 1.5 eV of the Fermi level the density of states, per eV and atom and averaged over about 0.1 eV, is highest (1.18) at −1.10 eV. It stays above half of that from −1.53 to −0.38 eV, which reaches beyond those 1.5 eV. Within 1.5 eV of the Fermi level it is lowest (0.46) at +0.50 eV.", "The remaining notes are on the crystal's structure and ground state.", "The crystal's relaxation began in space group P6_3/mcm with 18 atoms in the primitive cell, and didn't keep that symmetry.", "Against the structure on which the magnetic orders were first compared, the lowest one's relaxation shifts atoms by up to 0.15 Å."]}, "run_times": {"this_property": ["Our DFT code, r²SCAN single point with density of states (36 atoms, 75 k-points, 486-point k-mesh for the density of states, spin-polarised): 11 min on 16 vCPUs (Intel Xeon)."]}}